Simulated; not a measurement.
{"formula": "BaCo6S8", "space_group": "R-3", "property": "electric field gradients and quadrupole couplings", "method": {"name": "r²SCAN", "program": "dft", "known_error": "In our tests on 74 crystals, none a known magnet or with a U, 83 quadrupole couplings lay typically 10% from the measured ones, but small ones can be far off, and in four salts with nearly degenerate d orbitals Fe's Mössbauer splittings were mostly 1.6 to 3 times too large."}, "notes": ["The gradients are for atoms at rest. Vzz is the tensor's principal value of largest size. A coupling is the size of eQVzz/h, for the isotope's tabulated quadrupole moment Q (Stone, IAEA, INDC(NDS)-0833, 2021). A site's number counts its element's sites in the structure's order.", "The remaining notes are on the crystal's structure and ground state.", "Without a U, r²SCAN can turn an insulating sulfide or selenide with moments into a metal, as r²SCAN did GaV₄S₈ in our tests, though most such metals had no gap in HSE06 either.", "r²SCAN can give a metal moments that are too large, or that the real one lacks, and can choose the wrong order."], "caution": "Some of these results are doubtful; see the notes after them.", "values": {"sites": {"Ba": {"Vzz_1e21_V_per_m2": -8.53, "asymmetry": 0.02, "isotope": "137Ba", "quadrupole_coupling_size_MHz": 48.7, "highest_NQR_line_MHz": 24.3}, "Co": {"Vzz_1e21_V_per_m2": -3.13, "asymmetry": 0.29, "isotope": "59Co", "quadrupole_coupling_size_MHz": 31.8, "highest_NQR_line_MHz": 6.75}, "S1": {"Vzz_1e21_V_per_m2": -2.31, "asymmetry": 0.31, "isotope": "33S", "quadrupole_coupling_size_MHz": 3.87, "highest_NQR_line_MHz": 1.97}, "S2": {"Vzz_1e21_V_per_m2": 6.03, "asymmetry": 0.46, "isotope": "33S", "quadrupole_coupling_size_MHz": 10.1, "highest_NQR_line_MHz": 5.23}}}, "structure": {"cell": {"a": 8.903, "c": 11.092}, "sites": [["Ba", "3a", 0, 0, 0], ["Co", "18f", 0.0132, 0.1984, 0.39], ["S", "6c", 0, 0, 0.2696], ["S", "18f", 0.0246, 0.298, 0.5805]], "relaxed_in": "r²SCAN", "starting_structure": "a calculated one from the Alexandria database"}, "ground_state": {"method": "r²SCAN", "program": "dft", "energy_above_hull_meV_per_atom": 132, "magnetic_order": "antiferromagnetic"}, "notes_on_the_results": {"notes": ["By Löwdin's projections, Co's d orbitals hold 7.80 electrons, and dxy + dx²−y² − (dxz + dyz)/2 − dz² is −0.01, with z along the axis of Vzz. These counts move charge from anions to cations, so they compare only between sites with like neighbours, and to about 0.03 electron. A positive imbalance makes Vzz more positive, but uneven p orbitals, which aren't counted, often outweigh it.", "At Ba, S1 and S2, a coarser mesh of k-points may change the gradient by up to a quarter, or by 0.04 × 10²¹ V/m² where it is small.", "The gradients are those of the magnetic state, whose order, uneven filling of the orbitals or slight distortion can give a site a gradient or an asymmetry that the structure's symmetry forbids. Where it makes a site's atoms differ, the largest is given. Vzz runs from −3.13 to −2.97 at Co and from +4.77 to +6.03 at S2. An NQR line leaves out the hyperfine field of that order, which would split it.", "The remaining notes are on the crystal's structure and ground state.", "A non-collinear magnetic order, of which none was calculated, is likely to be lower.", "In its magnetic order, a distortion strains the crystal by up to 0.4% and shifts atoms by up to 0.01 Å, which is averaged out in the structure that is given."]}, "run_times": {"this_property": ["r²SCAN single point with electric field gradients, 2 runs (30 atoms, spin-polarised): 3.9 min (5×5×5 k-mesh) and 8.2 min (6×6×6 k-mesh) on 16 vCPUs (Intel Xeon).", "r²SCAN single point (30 atoms, 6×6×6 k-mesh, spin-polarised): 11 min on 16 vCPUs (Intel Xeon).", "Together these used 6.1 vCPU-hours."]}}